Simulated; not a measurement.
{"formula": "CsK2Tl3F6", "space_group": "C2/m", "property": "orbital make-up of the electronic states", "method": {"name": "r²SCAN, with Löwdin's projections of the states", "program": "our DFT code", "known_error": "In our tests on 61 crystals, our DFT code and VASP agreed within 0.05 eV on a centre and 1 point on a share nine times in ten, but another choice of orbitals often changes a share by 10 to 60% of itself, and typically moves a centre by 0.1 eV, or by 0.3 for an early metal's d and 0.7 for a metal's p."}, "notes": ["Our DFT code projects the states on free atoms' orbitals, made orthogonal by Löwdin's method, and our own script averages over energy, so counts and shares are approximate.", "A shell's centre is the mean energy of the middle 80% of its filled states, over all its element's atoms, and its marks are the means around their 10% and 90% points. Its count includes its share of the bonds, so a formally empty shell has one too.", "What a shell has below the lowest energy that is counted, as in the 2s bands of N, O and F, is left out, so its count can be short.", "Energies are from the valence-band top, and states are counted down to −12 eV, or −17 for Cs 5p, K 3p and Tl 6s. A shell may have gaps between its marks, so its centre is a mean and needn't be a level. Weight in a distant band can pull a mark far out, and the centre too.", "The shares of the highest filled and the lowest empty state are means over any states that are degenerate with them. Those within 0.3 eV can differ, since a flatter band nearby can outweigh that state.", "The rest of the states lies in shells that aren't named, such as most elements' outer s, or in no orbital, as between the atoms. Most metals' empty p shells aren't projected on, so their neighbours' counts and shares take in part of that weight.", "The empty d shell of Cs isn't projected on, so the other atoms' shares take in part of that weight.", "These states are calculated without spin–orbit coupling, which would split Cs 5p and Tl 6p.", "The remaining notes are on the crystal's structure and ground state.", "Without spin–orbit coupling, the gap in r²SCAN of a halide of Tl or Pb is typically about 10% too narrow.", "With spin–orbit coupling a gap in r²SCAN is usually too narrow, so it needn't be nearer the real one than the gap without."], "values": {"filled_shells": {"Cs 5p": {"electrons_per_atom": 5.9, "centre_eV": -6.56, "lower_mark_eV": -7.0, "upper_mark_eV": -5.3}, "K 3p": {"electrons_per_atom": 6.0, "centre_eV": -11.4, "lower_mark_eV": -11.5, "upper_mark_eV": -11.3}, "Tl 6s": {"electrons_per_atom": 1.8, "centre_eV": -2.78, "lower_mark_eV": -4.6, "upper_mark_eV": -0.3}, "Tl 6p": {"electrons_per_atom": 0.5, "centre_eV": -2.78, "lower_mark_eV": -5.5, "upper_mark_eV": -1.3}, "F 2p": {"electrons_per_atom": 5.7, "centre_eV": -2.21, "lower_mark_eV": -3.3, "upper_mark_eV": -1.2}}, "shares_within_0.3_eV_of_the_valence_band_top_percent": {"F 2p": 55, "Tl 6s": 42, "Tl 6p": 1, "the rest": 2}, "shares_within_0.3_eV_of_the_conduction_band_bottom_percent": {"Tl 6p": 79, "F 2p": 10, "Tl 6s": 1, "the rest": 10}, "shares_of_the_highest_filled_state_percent": {"F 2p": 56, "Tl 6s": 40, "Tl 6p": 1, "the rest": 2}, "shares_of_the_lowest_empty_state_percent": {"Tl 6p": 79, "F 2p": 11, "the rest": 10}}, "structure": {"cell": {"a": 17.454, "b": 3.888, "c": 7.932, "beta": 102.95}, "sites": [["Cs", "2a", 0, 0, 0], ["K", "4i", 0.3298, 0, 0.652], ["Tl", "2c", 0, 0, 0.5], ["Tl", "4i", 0.3284, 0, 0.174], ["F", "4i", 0.1752, 0, 0.5937], ["F", "4i", 0.1844, 0, 0.1253], ["F", "4i", 0.4807, 0, 0.7235]], "relaxed_in": "r²SCAN", "starting_structure": "a calculated one from the Alexandria database"}, "ground_state": {"method": "r²SCAN", "program": "our DFT code", "energy_above_hull_meV_per_atom": 34, "magnetic_order": "none"}, "notes_on_the_results": {"notes": ["The highest energy at which Cs 5p holds most of the states is −5.96 eV, and the next band begins 1.10 eV above that. The highest energy at which K 3p holds most of the states is −11.26 eV, and the next band begins 1.55 eV above that."]}, "run_times": {"this_property": ["Our DFT code, r²SCAN single point with density of states (12 atoms, 196 k-points, 1,575-point k-mesh for the density of states): 50 s on 16 vCPUs (Intel Xeon)."]}}